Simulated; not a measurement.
{"formula": "CaGa2S4", "space_group": "Fddd", "property": "point defect", "of": {"defect": "Ca on Ga's site", "site": ["Ga", "32h", 0.0861, 0.3043, 0.2498]}, "method": {"name": "r²SCAN supercell at one k-point, searched from several starting structures in PBEsol, corrected for its size, and set against HSE06's band edges", "program": "VASP 6.6.1, with our DFT code for the band edges and the permittivity, and pydefect 0.10.1 for the correction", "known_error": "This sort of defect wasn't checked systematically, but donors' levels deeper than 0.1 eV were 0.4 eV from measured ones on average, and anion vacancies' 0.6 eV, and localised holes were up to 0.8 eV too deep; formation energies were 0.5 eV off for Schottky and Frenkel pairs, nearly all in halides, and a like calculation of neutral oxygen vacancies was 0.8 eV off."}, "notes": ["The remaining notes are on the crystal's structure and ground state.", "The gap in r²SCAN is typically 20 to 30% too narrow, by our tests."], "caution": "Some of these results are doubtful; see the notes after them.", "values": {"host_band_gap_eV": 3.95, "stable_charges": [0, -1], "further_charges_may_be_stable": true, "transition_levels": [{"charges": "0/-1", "above_valence_band_eV": 1.0, "below_conduction_band_eV": 2.95, "kind": "hole localised at the defect"}], "formation_energy_with_fermi_level_at_valence_band_top_eV": {"0": 2.31, "-1": 3.31}, "formation_energy_with_fermi_level_in_mid_gap_eV": 1.33, "growth_for_these_energies": {"favours_the_defect": "most", "chemical_potentials_from_elements_at_0_K_eV": {"Ca": -4.92, "Ga": -2.16}, "in_equilibrium_with": ["elemental S", "solid CaS from the Materials Project"]}, "opposite_growth": {"chemical_potentials_from_elements_at_0_K_eV": {"Ca": -4.22, "Ga": -0.6}, "in_equilibrium_with": ["solid Ga₂S₃ from the Materials Project", "solid GaS from the Materials Project"], "adds_to_formation_energy_eV": 0.85}, "unpaired_electrons": {"0": 1, "-1": 0}, "capture_of_a_carrier": {"charge_before": 0, "captures": "electron", "zero_phonon_line_eV": 2.95, "relaxation_energy_eV": 0.71, "mean_phonon_energy_meV": 36, "huang_rhys_factor": 19.6, "classical_barrier_to_nonradiative_capture_eV": 1.75, "emission_peak_if_radiative_eV": 2.24, "emission_width_at_300_K_eV": 0.49}}, "structure": {"origin_choice": 2, "cell": {"a": 12.15, "b": 20.129, "c": 20.23}, "sites": [["Ca", "8a", 0.125, 0.125, 0.125], ["Ca", "8b", 0.125, 0.125, 0.625], ["Ca", "16g", 0.125, 0.125, 0.3728], ["Ga", "32h", 0.0861, 0.3043, 0.2498], ["Ga", "32h", 0.1243, 0.2617, 0.7507], ["S", "32h", 0.0008, 0.3439, 0.4986], ["S", "32h", 0.0015, 0.2502, 0.6653], ["S", "32h", 0.0014, 0.0002, 0.9147], ["S", "32h", 0.0158, 0.0814, 0.7512]], "relaxed_in": "r²SCAN", "starting_structure": "a calculated one from the Materials Project"}, "ground_state": {"method": "r²SCAN", "program": "our DFT code", "energy_above_hull_meV_per_atom": 0, "magnetic_order": "none"}, "notes_on_the_results": {"notes": ["Charges from +3 to −1 were calculated, in a supercell of 56 atoms whose images lie 11.8 Å apart. There, at one mean-value k-point, away from Γ, VASP relaxed 17 defect structures with PBEsol, and then, with r²SCAN, the best at each charge that the defect held. A relaxation stops, often at its first step in the second functional, once it is predicted to gain under 4 meV more in the first or 8 meV in the second, and that gain is counted. One that runs out of steps may have up to 50 meV left. The size correction (after Kumagai and Oba) uses a static permittivity of 8.9 to 11.3 by axis. Of two sites it is on the one that is lowest at a charge of −1, by 0.17 eV in PBEsol. Its other charges were started only there, and on another site its levels may differ.", "Aligned by the mean electrostatic potential, HSE06's valence-band top lies 0.39 eV below r²SCAN's, and its conduction-band bottom 0.34 eV above r²SCAN's, whose gap is 3.22 eV with the supercell's settings. Unless it is said below, a deep level stays put while those edges move, so its depth changes by that edge's shift.", "At the level (0/−1) the hole is localised on a pair of S that were 2.91 Å apart. Its energy is taken from the orbital that it empties, in the distorted cell with that orbital filled, since r²SCAN would spread it out, and moves with the valence-band top from r²SCAN to HSE06. It isn't known whether the defect can turn positive, since no starting structure put a second hole into the first one's distortion.", "At a charge of −1, it has 5 S at 2.57 to 3.05 Å and 1 Ga at 3.05 Å, where Ga had 4 S at 2.25 to 2.30 Å and 1 Ga at 3.03 Å, and lies 0.5 Å off the site. At a charge of 0 the defect has the localised hole. It is shared by two S, which close from 2.91 to 2.63 Å and hold 39% and 27% of its orbital.", "At a charge of 0 the defect can capture an electron from the conduction-band bottom, which frees 2.95 eV. The atoms then move, by 3.3 amu^½ Å in mass-weighted distance, and give 0.71 eV to phonons, so the emission peaks at 2.24 eV. Of that relaxation, 0.15 eV is the correction for the cell's size, mostly for the ions' polarisation beyond it. The motion and its forces are only those within the cell. By the forces that set off that motion, the phonons' mean energy is 36 meV, and so the Huang–Rhys factor is 20. That makes the band 0.38 eV wide at half its height in the cold, and 0.49 eV at 300 K. The two states' parabolas cross 1.8 eV up, which is the classical barrier to capture without light. Any error in HSE06's gap passes into these energies. Stiff modes rule the phonons' mean energy, so the Huang–Rhys factor is a lower bound. The electron is taken from its band's edge, though by this method it first traps itself in this crystal, by perhaps 0.17 eV, which would lower the zero-phonon line by as much. In our tests in GaN, this method's emission peaks were 0.15 to 0.9 eV too low.", "At a charge of +1, r²SCAN's own state would be stable. It is left out, since this method can't put a further hole's energy on the same footing as the trapped first one's, so the defect may well turn positive.", "These further numbers aren't settled. States at a charge of +3, +2 and +1 aren't counted, since this method can't put a further, loosely held hole on the same footing as the trapped first one. If they are counted, then by r²SCAN's own states, at +3, +2, +1, 0 and −1, without the trapped one, (+3/+2) lies 0.17 eV above the valence-band top, (+2/+1) lies 0.46 eV above the valence-band top and (+1/0) lies 0.71 eV above the valence-band top.", "With the Fermi level less than 0.64 eV below the conduction-band bottom its energy is below zero, so it would form until it had pushed the Fermi level back. The supercell's shape and volume were held, and the strain around this Ca reaches its images, so the formation energies may be too high or too low.", "Only the nearest neighbours are listed, so longer bonds may be left out. HSE06 often makes so wide a gap too narrow, by a few tenths of an eV or, in the widest, by over 2 eV, so levels may lie further from one edge or both than is given, and one just inside the true gap may be missed. The edges' error also passes into the formation energies of charged states, and of those with a shallow or localised carrier."]}, "run_times": {"this_property": ["Our DFT code, r²SCAN single point (56 atoms, 2×2×2 k-mesh): 32 s on 4 vCPUs (AMD EPYC).", "Our DFT code, HSE06 single point with band energies (56 atoms, 4 k-points, bands at 4 k-points): 9.2 min on 32 vCPUs (AMD EPYC).", "Our DFT code, r²SCAN single point with band energies (56 atoms, 3×3×3 k-mesh, bands at 4 k-points): 23 s on 16 vCPUs (AMD EPYC).", "Our DFT code, r²SCAN DFPT Γ-point phonons, permittivity and Born charges with their ground state (56 atoms, 2×2×2 k-mesh, further k-points of its own for the field's response): 4.0 min on 16 vCPUs (AMD EPYC).", "pydefect, finite-size charge corrections, 27 runs: 2 to 3 s each on 4 vCPUs, summing to 60 s.", "Its runs, timed or not, include those on the perfect crystal, and any on an element, but not those behind its hull of competing phases."]}}